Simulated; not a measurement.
{"formula": "CuTeF6", "space_group": "P-1", "property": "band gap and magnetic moments under pressure", "method": {"name": "r²SCAN, from cells of slightly less and more volume with the shape and atoms relaxed, at 0 K", "program": "dft", "known_error": "In our tests of r²SCAN on nine mostly stiff crystals without moments, the gap's dE/d ln V was on average 1.0 eV from the measured one and its dE/dP 7 meV per GPa, though a soft crystal's error per GPa can be many times that, and those tests say nothing of a magnet's slopes."}, "notes": ["The slopes leave out spin–orbit coupling, which can change them.", "The remaining notes are on the crystal's structure and ground state.", "r²SCAN can choose the wrong magnetic order, or give one to a crystal that really has none."], "caution": "The crystal's structure or ground state is in some doubt; see the notes after the results.", "values": {"gap_slope_with_pressure_meV_per_GPa": 125, "gap_slope_with_log_volume_eV": -1.55, "least_direct_gap_slope_with_log_volume_eV": -1.13, "log_moment_slope_with_log_volume": -0.27, "hydrostatic_bulk_modulus_GPa": 12.4}, "structure": {"cell": {"a": 5.202, "b": 5.234, "c": 5.588, "alpha": 62.85, "beta": 89.7, "gamma": 62.15}, "sites": [["Cu", "1a", 0, 0, 0], ["Te", "1f", 0.5, 0, 0.5], ["F", "2i", 0.1235, 0.1198, 0.2403], ["F", "2i", 0.2348, 0.1316, 0.7548], ["F", "2i", 0.3947, 0.4843, 0.2587]], "relaxed_in": "r²SCAN", "starting_structure": "a calculated one from the Alexandria database"}, "ground_state": {"method": "r²SCAN", "program": "dft", "energy_above_hull_meV_per_atom": 119, "band_gap_eV": 0.26, "band_gap_with_spin_orbit_eV": 0.25, "magnetic_order": "antiferromagnetic"}, "notes_on_the_results": {"notes": ["With 0.5% less and more volume (steps of 0.005 in ln V), and the shape and atoms relaxed, in the same magnetic order, the pressure changes by +0.065 and −0.059 GPa, which is a bulk modulus of 12.4 GPa. Each 1% of volume changes a by 0.50%, b by 0.65% and c by 0.08%, and the angles too.", "The r²SCAN gap changes by +7.5 meV when squeezed and by −8.0 meV when stretched, so dE/d ln V is −1.55 eV and dE/dP is 125.3 meV per GPa.", "The least direct gap changes by +5.5 meV when squeezed and by −5.9 meV when stretched, so its dE/d ln V is −1.13 eV and its dE/dP is 91.3 meV per GPa.", "The integral of the spin density's size, which is 0.12 μB per atom, changes by +0.13% when squeezed and by −0.14% when stretched, so d ln m/d ln V is −0.27.", "The usual steps of 1%, with a looser tolerance on the forces, were set aside, since their modulus differed from the one that their energies imply. The cause may be numerical, but these results may also hold only for small changes of volume. Even at the small step the two sides' moduli differ by about a tenth or more, so their mean is rough.", "The three cells that give the values were all relaxed in the DFT code. The run times, inputs and messages also cover those of the larger steps.", "The remaining notes are on the crystal's structure and ground state.", "The crystal's relaxation began in space group R-3 with 8 atoms in the primitive cell, and didn't keep that symmetry.", "Without a U, the gap in r²SCAN of a compound with moments on an open d shell can be several times too narrow."]}, "run_times": {"this_property": ["r²SCAN relaxation in a fixed cell, 11 runs (16 atoms, 168 k-points, spin-polarised): from 18 s (1 step) to 45 s (5 steps) on 16 vCPUs (AMD EPYC), summing to 5.4 min.", "r²SCAN single point with band energies, 3 runs (16 atoms, 168 k-points, bands at 277 k-points, spin-polarised): 26 to 35 s each on 16 vCPUs (AMD EPYC), summing to 91 s.", "r²SCAN relaxation in a fixed cell, 5 runs (16 atoms, 168 k-points, spin-polarised): from 31 s to 95 s (both of those: 3 steps) on 16 vCPUs (Intel Xeon), summing to 3.9 min.", "r²SCAN single point with band energies, 3 runs (16 atoms, 168 k-points, bands at 277 k-points, spin-polarised): 37 s to 3.5 min each on 16 vCPUs (Intel Xeon), summing to 5.3 min.", "Together these used 4.3 vCPU-hours."]}}